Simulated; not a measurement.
{"formula": "VRhIr2", "space_group": "Amm2", "property": "orbital make-up of the electronic states", "method": {"name": "r²SCAN, with Löwdin's projections of the states", "program": "our DFT code", "known_error": "In our tests on 61 crystals, our DFT code and VASP agreed within 0.05 eV on a centre and 1 point on a share nine times in ten, but another choice of orbitals often changes a share by 10 to 60% of itself, and typically moves a centre by 0.1 eV, or by 0.3 for an early metal's d and 0.7 for a metal's p."}, "notes": ["Our DFT code projects the states on free atoms' orbitals, made orthogonal by Löwdin's method, and our own script averages over energy, so counts and shares are approximate.", "A shell's centre is the mean energy of the middle 80% of its filled states, over all its element's atoms, and its marks are the means around their 10% and 90% points. Its count includes its share of the bonds, so a formally empty shell has one too.", "Energies are from the Fermi level, and states are counted down to −12 eV, or −17 for V 3d. A shell may have gaps between its marks, so its centre is a mean and needn't be a level. Weight in a distant band can pull a mark far out, and the centre too.", "Densities of states are of both spins, and are converged to about 5%, except beside narrow peaks and in dips. Those at the Fermi level are averaged over about 0.1 eV, so beside a steep edge they take in its tail.", "The rest of the states lies in shells that aren't named, such as most elements' outer s, or in no orbital, as between the atoms. Most metals' empty p shells aren't projected on, so their neighbours' counts and shares take in part of that weight.", "These states are calculated without spin–orbit coupling, which would split Ir 5d."], "values": {"filled_shells": {"V 3d": {"electrons_per_atom": 3.8, "centre_eV": -2.41, "lower_mark_eV": -5.7, "upper_mark_eV": -0.6}, "Rh 4d": {"electrons_per_atom": 8.2, "centre_eV": -3.4, "lower_mark_eV": -5.9, "upper_mark_eV": -1.1}, "Ir 5d": {"electrons_per_atom": 7.8, "centre_eV": -3.77, "lower_mark_eV": -6.3, "upper_mark_eV": -1.1}}, "states_at_the_fermi_level_per_eV_per_atom": 0.41, "mean_states_per_eV_per_atom_in_ranges_from_the_fermi_level": {"−1.5 to 0 eV": 0.94, "−0.3 to 0 eV": 0.46, "0 to 0.3 eV": 0.46, "0 to 1.5 eV": 1.05}, "shares_at_the_fermi_level_percent": {"Ir 5d": 44, "Rh 4d": 26, "V 3d": 19, "the rest": 11}, "states_at_the_fermi_level_per_eV_per_atom_of_its_element": {"V 3d": 0.31, "Rh 4d": 0.42, "Ir 5d": 0.36}}, "structure": {"cell": {"a": 4.313, "b": 5.4, "c": 9.38}, "sites": [["V", "2a", 0, 0, 0], ["V", "2b", 0.5, 0, 0.3353], ["Rh", "4d", 0, 0.2486, 0.2518], ["Ir", "2a", 0, 0, 0.5001], ["Ir", "2b", 0.5, 0, 0.8344], ["Ir", "4e", 0.5, 0.2489, 0.0846]], "relaxed_in": "r²SCAN", "starting_structure": "a calculated one from the Open Quantum Materials Database"}, "ground_state": {"method": "r²SCAN", "program": "our DFT code", "energy_above_hull_meV_per_atom": 0, "magnetic_order": "none"}, "notes_on_the_results": {"notes": ["Within 1.5 eV of the Fermi level the density of states, per eV and atom and averaged over about 0.1 eV, is highest (1.75) at +1.10 eV. Within 1.5 eV of the Fermi level it is lowest (0.41) at the Fermi level."]}, "run_times": {"this_property": ["Our DFT code, r²SCAN single point with density of states (8 atoms, 8×8×8 k-mesh, 2,940-point k-mesh for the density of states): 46 s on 16 vCPUs (AMD EPYC)."]}}